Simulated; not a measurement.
{"formula": "LiGeSbO5", "space_group": "C2/c", "property": "Bader charges", "method": {"name": "r²SCAN, with Bader's analysis of the density", "program": "our DFT code", "known_error": "In our tests on over 100 crystals, our DFT code's and VASP's mean charges of an element differed by 0.01 e in the median, and by about 0.3 e at most, in perchlorates, where our DFT code's match a calculation with all the electrons."}, "notes": ["A Bader charge is not an oxidation state: in a salt it's usually smaller, and in an alloy it also counts how the atoms share the space.", "Our own script averages the atoms' charges, and gives any maximum of the density on a bond between two like atoms of a non-metal or metalloid to those atoms.", "The values leave out spin–orbit coupling.", "The remaining notes are on the crystal's structure and ground state.", "The gap in r²SCAN is typically 20 to 30% too narrow, by our tests."], "values": {"mean_charges_e": {"Li": 0.93, "Ge": 2.5, "Sb": 3.15, "O": -1.32}, "mean_basin_volumes_Å3": {"Li": 3.8, "Ge": 7.5, "Sb": 8.7, "O": 14.7}}, "structure": {"cell": {"a": 6.359, "b": 8.893, "c": 7.223, "beta": 113.95}, "sites": [["Li", "4e", 0, 0.3089, 0.25], ["Ge", "4e", 0, 0.6926, 0.25], ["Sb", "4a", 0, 0, 0], ["O", "4e", 0, 0.0875, 0.25], ["O", "8f", 0.1389, 0.1929, 0.6347], ["O", "8f", 0.187, 0.4256, 0.9367]], "relaxed_in": "r²SCAN", "starting_structure": "a calculated one from the Alexandria database"}, "ground_state": {"method": "r²SCAN", "program": "our DFT code", "energy_above_hull_meV_per_atom": 24, "magnetic_order": "none"}, "run_times": {"this_property": ["Our DFT code, r²SCAN single point with Bader charges (16 atoms, 245 k-points): 9 s on 16 vCPUs (Intel Xeon)."]}}